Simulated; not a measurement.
{"formula": "Am2Ti3O8", "space_group": "C2/m", "property": "electric field gradients and quadrupole couplings", "method": {"name": "r²SCAN+U (U = 1.4 eV on Ti)", "program": "dft", "known_error": "In our tests on 74 crystals, none a known magnet or with a U, 83 quadrupole couplings lay typically 10% from the measured ones, but small ones can be far off, and in four salts with nearly degenerate d orbitals Fe's Mössbauer splittings were mostly 1.6 to 3 times too large."}, "notes": ["The gradients are for atoms at rest. Vzz is the tensor's principal value of largest size. A coupling is the size of eQVzz/h, for the isotope's tabulated quadrupole moment Q (Stone, IAEA, INDC(NDS)-0833, 2021). A site's number counts its element's sites in the structure's order.", "Spin–orbit coupling is left out, which can move the gradients at and beside Am. In our tests it moved some heavy elements' by next to nothing, and Bi's in Bi₂Se₃ by over half.", "The gradients are those of the magnetic state, whose order, uneven filling of the orbitals or slight distortion can give a site a gradient or an asymmetry that the structure's symmetry forbids. Where it makes a site's atoms differ, the largest is given. An NQR line leaves out the hyperfine field of that order, which would split it.", "The remaining notes are on the crystal's structure and ground state.", "Nearly all the compounds of Am from which the hull is built are copies of like elements' compounds, so a missing competing phase is likelier than usual.", "A partly filled 5f shell has several states in r²SCAN, and a calculation can end in one that is up to 0.1 eV per atom above the lowest, with another gap and another ranking of the magnetic orders. In our tests against measurement, r²SCAN bound trivalent americium too weakly, by about 0.8 eV for each Am atom, and tetravalent by 0.4. So it can make americium divalent where it really isn't.", "The ground state's moments on americium are the spins alone, without the orbital moments that spin–orbit coupling brings. In trivalent americium, the usual kind, the orbital moment cancels the spin, so americium may really have no moment.", "r²SCAN puts the filled 5f levels of americium too high and the empty ones too low, which can close a gap, and then makes its magnetic order unreliable.", "r²SCAN+U can choose the wrong magnetic order, or give one to a crystal that really has none."], "caution": "Some of these results are doubtful; see the notes after them.", "structure": {"cell": {"a": 11.391, "b": 6.17, "c": 5.156, "beta": 110.5}, "sites": [["Am", "4i", 0.2774, 0, 0.8311], ["Ti", "2a", 0, 0, 0], ["Ti", "4h", 0, 0.2635, 0.5], ["O", "4i", 0.0959, 0, 0.4023], ["O", "4i", 0.3957, 0, 0.5388], ["O", "8j", 0.1033, 0.2187, 0.8961]], "relaxed_in": "r²SCAN+U (U = 1.4 eV on Ti)", "starting_structure": "a guess, made by putting other elements into another crystal's structure, with its cell estimated from like compounds, by learned potentials and a fit to DFT's volumes"}, "values": {"sites": {"Am": {"Vzz_1e21_V_per_m2": null}, "Ti1": {"Vzz_1e21_V_per_m2": -2.49, "asymmetry": 0.43, "Vzz_axis": "at 47° to its shortest bond (to O)", "isotope": "49Ti", "quadrupole_coupling_size_MHz": 14.9, "highest_NQR_line_MHz": 3.13}, "Ti2": {"Vzz_1e21_V_per_m2": -2.67, "asymmetry": 0.87, "Vzz_axis": "at 80° to its shortest bond (to O)", "isotope": "49Ti", "quadrupole_coupling_size_MHz": 15.9, "highest_NQR_line_MHz": 3.14}, "O1": {"Vzz_1e21_V_per_m2": 1.79, "asymmetry": 0.21, "isotope": "17O", "quadrupole_coupling_size_MHz": 1.11, "highest_NQR_line_MHz": 0.33}, "O2": {"Vzz_1e21_V_per_m2": -1.29, "asymmetry": 0.93, "isotope": "17O", "quadrupole_coupling_size_MHz": 0.796, "highest_NQR_line_MHz": 0.213}, "O3": {"Vzz_1e21_V_per_m2": -1.62, "asymmetry": 0.26, "isotope": "17O", "quadrupole_coupling_size_MHz": 1.0, "highest_NQR_line_MHz": 0.297}}}, "ground_state": {"method": "r²SCAN+U", "program": "dft", "energy_above_hull_meV_per_atom": 26, "magnetic_order": "ferromagnetic"}, "notes_on_the_results": {"notes": ["In 10²¹ V/m², Vzz comes out as −35.5 (asymmetry 0.29) at Am. That isn't given as a value, since the f shell may be partly filled, and this calculation can't be relied on for which of its orbitals are filled.", "At O1, O2 and O3, a coarser mesh of k-points may change the gradient by up to a quarter, or by 0.04 × 10²¹ V/m² where it is small.", "Where the asymmetry is near 1, Vzz's sign and axis say little.", "The remaining notes are on the crystal's structure and ground state.", "The electrons with a U may settle in several states, and this is the lowest that a search found in this cell.", "The crystal comes out as a metal with its U, which suits insulators: a U favours moments, and an order of charges or orbitals that would open a gap can be missed.", "Spin–orbit coupling takes the ground state's density of states at the Fermi level from 0.18 to 0.52 per eV per atom. So large a change may come from a sharp peak, and is then unreliable."]}, "run_times": {"this_property": ["r²SCAN+U single point with electric field gradients, 2 runs (13 atoms, spin-polarised): 77 s (512 k-points) and 3.4 min (1,176 k-points) on 16 vCPUs (Intel Xeon)."]}}